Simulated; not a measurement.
{"material": "amorphous B₀.₈Y₀.₂O₁.₅ on 4H-SiC", "family": "amorphous insulators on GaN and silicon carbide", "design": {"channel": "4H-SiC", "host": "B", "guest": "Y", "share": 0.2, "nitrogen": 0}, "what": "one periodic stack of amorphous B₀.₈Y₀.₂O₁.₅ and 4H-SiC(0001), with two interfaces", "formula": "Y9B37C120H24O81Si120", "method": "Quenched from the melt with the learned potential PET-MAD, and partly relaxed in r²SCAN with the channel's inner planes held. The barriers use this stack's line-up, HSE06 edges for the channel, and dielectric-dependent PBE0 edges for the vibrating glass. The channel is two mirrored halves, whose backs are capped with hydrogen and face each other across a gap.", "check_against_measurements": {"summary": "Barriers for holes were compared with 18 photoemission values from three groups, mostly of simple oxides on GaN. A change of insulator within one group's values was 0.63 eV off, against 1.03 eV for predicting no change, but among the metal oxides alone it was hardly better than predicting no change. Barriers for electrons failed the same check (1.6 eV off, no better than no change), and oxynitrides, the interface's own dipole and the other properties are unchecked.", "properties": {"barrier for holes": {"bar": "missed, with an error in a change of 0.63 eV, where 0.5 was allowed and predicting no change gives 1.03", "least_change_taken_as_resolved": "0.65 eV"}}, "failed": {"barrier for electrons": "an error in a change of 1.63 eV, against a bar of 0.50 and 1.60 for predicting no change"}}, "known_limit": "Against 12 measured cases on GaN and SiC, ten of this method's conduction edges were within about 0.8 eV, as often high as low. MgO's was about 3 eV too low, and that of an oxide of Al and Ti 1.5 eV too high. So a change in the barrier for electrons between insulators was no better than predicting none.", "caveats": ["By our own rule, a cell is partly crystallised if its cations' strongest Bragg peak is over half a perfect crystal's. Glassy ones have 0.15 to 0.4 of it, and some lie between.", "The hybrid's gaps of these glasses can miss those of real films by about 2 eV either way. Silica's is 9.9 eV against a measured 8.9 (Afanas'ev and Stesmans, 2000), and MgO's barriers on GaN are 2.3 eV for holes and 0.1 for electrons, against a measured 1.2 and 2.8 (Supardan and colleagues, 2019)."], "quench_ps": 13.8, "partly_crystallised": false, "strongest_bragg_peak_of_the_cations": 0.251, "barriers_ev": {"electrons": 3.819, "holes": 1.478}, "r2scan_gap_at_one_k_point_ev": 1.149, "largest_force_left_ev_angstrom": 0.215, "structure_from_learned_potential": {"lattice_angstrom": [[9.228, 5.328, 0.0], [-9.228, 5.328, 0.0], [0.0, 0.0, 47.792]], "sites_fractional": [["Si", 0.9983, 0.4968, 0.5726], ["Si", 0.1618, 0.8322, 0.5731], ["Si", 0.0013, 0.0016, 0.5737], ["Si", 0.1626, 0.3371, 0.573], ["Si", 0.3357, 0.6743, 0.5738], ["Si", 0.3361, 0.1709, 0.5729], ["Si", 0.4977, 0.5025, 0.5742], ["Si", 0.6682, 0.8385, 0.5718], ["Si", 0.4952, 0.9961, 0.5727], ["Si", 0.6577, 0.3305, 0.5743], ["Si", 0.8292, 0.6695, 0.5757], ["Si", 0.8286, 0.1619, 0.5724], ["C", 0.1653, 0.667, 0.5604], ["C", 0.3301, 1.0, 0.5604], ["C", 0.1675, 0.1701, 0.5614], ["C", 0.3311, 0.5037, 0.5611], ["C", 0.5009, 0.835, 0.5591], ["C", 0.4987, 0.3369, 0.5596], ["C", 0.6647, 0.6691, 0.5606], ["C", 0.8357, 0.0008, 0.5593], ["C", 0.6626, 0.1658, 0.5609], ["C", 0.8296, 0.4996, 0.5625], ["C", 0.9969, 0.8334, 0.5607], ["C", 0.9944, 0.3295, 0.5593], ["Si", 0.1666, 0.6667, 0.5208], ["Si", 0.3327, 0.9999, 0.5208], ["Si", 0.1669, 0.1673, 0.521], ["Si", 0.3332, 0.501, 0.5211], ["Si", 0.5, 0.8332, 0.5202], ["Si", 0.5, 0.3342, 0.5206], ["Si", 0.6664, 0.667, 0.521], ["Si", 0.834, 0.9999, 0.5202], ["Si", 0.6658, 0.1667, 0.5209], ["Si", 0.8322, 0.5, 0.5216], ["Si", 0.999, 0.8331, 0.521], ["Si", 0.9988, 0.3324, 0.5203], ["C", 0.1667, 0.5, 0.5077], ["C", 0.3333, 0.8333, 0.5077], ["C", 0.1667, 1.0, 0.5077], ["C", 0.3333, 0.3333, 0.5077], ["C", 0.5, 0.6667, 0.5077], ["C", 0.5, 0.1667, 0.5077], ["C", 0.6667, 0.5, 0.5077], ["C", 0.8333, 0.8333, 0.5077], ["C", 0.6667, 1.0, 0.5077], ["C", 0.8333, 0.3333, 0.5077], ["C", 0.0, 0.6667, 0.5077], ["C", 0.0, 0.1667, 0.5077], ["Si", 0.1667, 0.5, 0.468], ["Si", 0.3333, 0.8333, 0.468], ["Si", 0.1667, 1.0, 0.468], ["Si", 0.3333, 0.3333, 0.468], ["Si", 0.5, 0.6667, 0.468], ["Si", 0.5, 0.1667, 0.468], ["Si", 0.6667, 0.5, 0.468], ["Si", 0.8333, 0.8333, 0.468], ["Si", 0.6667, 1.0, 0.468], ["Si", 0.8333, 0.3333, 0.468], ["Si", 0.0, 0.6667, 0.468], ["Si", 0.0, 0.1667, 0.468], ["C", 0.1667, 0.6667, 0.4548], ["C", 0.3333, 0.0, 0.4548], ["C", 0.1667, 0.1667, 0.4548], ["C", 0.3333, 0.5, 0.4548], ["C", 0.5, 0.8333, 0.4548], ["C", 0.5, 0.3333, 0.4548], ["C", 0.6667, 0.6667, 0.4548], ["C", 0.8333, 0.0, 0.4548], ["C", 0.6667, 0.1667, 0.4548], ["C", 0.8333, 0.5, 0.4548], ["C", 0.0, 0.8333, 0.4548], ["C", 0.0, 0.3333, 0.4548], ["Si", 0.1667, 0.6667, 0.4153], ["Si", 0.3333, 0.0, 0.4153], ["Si", 0.1667, 0.1667, 0.4153], ["Si", 0.3333, 0.5, 0.4153], ["Si", 0.5, 0.8333, 0.4153], ["Si", 0.5, 0.3333, 0.4153], ["Si", 0.6667, 0.6667, 0.4153], ["Si", 0.8333, 0.0, 0.4153], ["Si", 0.6667, 0.1667, 0.4153], ["Si", 0.8333, 0.5, 0.4153], ["Si", 0.0, 0.8333, 0.4153], ["Si", 0.0, 0.3333, 0.4153], ["C", 1.0, 0.5, 0.4023], ["C", 0.1667, 0.8333, 0.4023], ["C", 0.0, 0.0, 0.4023], ["C", 0.1667, 0.3333, 0.4023], ["C", 0.3333, 0.6667, 0.4023], ["C", 0.3333, 0.1667, 0.4023], ["C", 0.5, 0.5, 0.4023], ["C", 0.6667, 0.8333, 0.4023], ["C", 0.5, 1.0, 0.4023], ["C", 0.6667, 0.3333, 0.4023], ["C", 0.8333, 0.6667, 0.4023], ["C", 0.8333, 0.1667, 0.4023], ["Si", 1.0, 0.5, 0.3627], ["Si", 0.1667, 0.8333, 0.3627], ["Si", 0.0, 0.0, 0.3627], ["Si", 0.1667, 0.3333, 0.3627], ["Si", 0.3333, 0.6667, 0.3627], ["Si", 0.3333, 0.1667, 0.3627], ["Si", 0.5, 0.5, 0.3627], ["Si", 0.6667, 0.8333, 0.3627], ["Si", 0.5, 1.0, 0.3627], ["Si", 0.6667, 0.3333, 0.3627], ["Si", 0.8333, 0.6667, 0.3627], ["Si", 0.8333, 0.1667, 0.3627], ["C", 0.1667, 0.6667, 0.3495], ["C", 0.3333, 0.0, 0.3495], ["C", 0.1667, 0.1667, 0.3495], ["C", 0.3333, 0.5, 0.3495], ["C", 0.5, 0.8333, 0.3495], ["C", 0.5, 0.3333, 0.3495], ["C", 0.6667, 0.6667, 0.3495], ["C", 0.8333, 0.0, 0.3495], ["C", 0.6667, 0.1667, 0.3495], ["C", 0.8333, 0.5, 0.3495], ["C", 0.0, 0.8333, 0.3495], ["C", 0.0, 0.3333, 0.3495], ["H", 0.1667, 0.6667, 0.3271], ["H", 0.3333, 0.0, 0.3271], ["H", 0.1667, 0.1667, 0.3271], ["H", 0.3333, 0.5, 0.3271], ["H", 0.5, 0.8333, 0.3271], ["H", 0.5, 0.3333, 0.3271], ["H", 0.6667, 0.6667, 0.3271], ["H", 0.8333, 0.0, 0.3271], ["H", 0.6667, 0.1667, 0.3271], ["H", 0.8333, 0.5, 0.3271], ["H", 0.0, 0.8333, 0.3271], ["H", 0.0, 0.3333, 0.3271], ["Si", 0.001, 0.5026, 0.9993], ["Si", 0.1736, 0.8416, 0.0012], ["Si", 0.9982, 0.9968, 0.0008], ["Si", 0.1639, 0.3284, 0.0003], ["Si", 0.334, 0.6693, 0.0072], ["Si", 0.3302, 0.1724, 0.0012], ["Si", 0.5077, 0.5052, 0.0005], ["Si", 0.6683, 0.8386, 0.9982], ["Si", 0.4952, 0.0033, 0.9999], ["Si", 0.6663, 0.3448, 0.9983], ["Si", 0.8415, 0.6754, 0.0024], ["Si", 0.8343, 0.1687, 0.9968], ["C", 0.1678, 0.6702, 0.0135], ["C", 0.3353, 0.0079, 0.0142], ["C", 0.1627, 0.1654, 0.0142], ["C", 0.3347, 0.5005, 0.0117], ["C", 0.5008, 0.8375, 0.013], ["C", 0.4998, 0.3368, 0.0136], ["C", 0.67, 0.6727, 0.0132], ["C", 0.8333, 0.0031, 0.0125], ["C", 0.6667, 0.1721, 0.0101], ["C", 0.835, 0.5036, 0.013], ["C", 0.0069, 0.8377, 0.0149], ["C", 0.0005, 0.3345, 0.0122], ["Si", 0.1661, 0.6671, 0.0535], ["Si", 0.3338, 0.002, 0.0532], ["Si", 0.1651, 0.1657, 0.0532], ["Si", 0.3335, 0.4994, 0.0532], ["Si", 0.5009, 0.8347, 0.0533], ["Si", 0.5007, 0.3338, 0.0529], ["Si", 0.6676, 0.6681, 0.0527], ["Si", 0.8335, 0.0009, 0.0521], ["Si", 0.667, 0.1683, 0.0515], ["Si", 0.8331, 0.4998, 0.0526], ["Si", 0.0014, 0.8345, 0.0536], ["Si", 0.9991, 0.3323, 0.0521], ["C", 0.1667, 0.5, 0.0657], ["C", 0.3333, 0.8333, 0.0657], ["C", 0.1667, 1.0, 0.0657], ["C", 0.3333, 0.3333, 0.0657], ["C", 0.5, 0.6667, 0.0657], ["C", 0.5, 0.1667, 0.0657], ["C", 0.6667, 0.5, 0.0657], ["C", 0.8333, 0.8333, 0.0657], ["C", 0.6667, 1.0, 0.0657], ["C", 0.8333, 0.3333, 0.0657], ["C", 0.0, 0.6667, 0.0657], ["C", 0.0, 0.1667, 0.0657], ["Si", 0.1667, 0.5, 0.1054], ["Si", 0.3333, 0.8333, 0.1054], ["Si", 0.1667, 1.0, 0.1054], ["Si", 0.3333, 0.3333, 0.1054], ["Si", 0.5, 0.6667, 0.1054], ["Si", 0.5, 0.1667, 0.1054], ["Si", 0.6667, 0.5, 0.1054], ["Si", 0.8333, 0.8333, 0.1054], ["Si", 0.6667, 1.0, 0.1054], ["Si", 0.8333, 0.3333, 0.1054], ["Si", 0.0, 0.6667, 0.1054], ["Si", 0.0, 0.1667, 0.1054], ["C", 0.1667, 0.6667, 0.1186], ["C", 0.3333, 0.0, 0.1186], ["C", 0.1667, 0.1667, 0.1186], ["C", 0.3333, 0.5, 0.1186], ["C", 0.5, 0.8333, 0.1186], ["C", 0.5, 0.3333, 0.1186], ["C", 0.6667, 0.6667, 0.1186], ["C", 0.8333, 0.0, 0.1186], ["C", 0.6667, 0.1667, 0.1186], ["C", 0.8333, 0.5, 0.1186], ["C", 0.0, 0.8333, 0.1186], ["C", 0.0, 0.3333, 0.1186], ["Si", 0.1667, 0.6667, 0.1581], ["Si", 0.3333, 0.0, 0.1581], ["Si", 0.1667, 0.1667, 0.1581], ["Si", 0.3333, 0.5, 0.1581], ["Si", 0.5, 0.8333, 0.1581], ["Si", 0.5, 0.3333, 0.1581], ["Si", 0.6667, 0.6667, 0.1581], ["Si", 0.8333, 0.0, 0.1581], ["Si", 0.6667, 0.1667, 0.1581], ["Si", 0.8333, 0.5, 0.1581], ["Si", 0.0, 0.8333, 0.1581], ["Si", 0.0, 0.3333, 0.1581], ["C", 1.0, 0.5, 0.1711], ["C", 0.1667, 0.8333, 0.1711], ["C", 0.0, 0.0, 0.1711], ["C", 0.1667, 0.3333, 0.1711], ["C", 0.3333, 0.6667, 0.1711], ["C", 0.3333, 0.1667, 0.1711], ["C", 0.5, 0.5, 0.1711], ["C", 0.6667, 0.8333, 0.1711], ["C", 0.5, 1.0, 0.1711], ["C", 0.6667, 0.3333, 0.1711], ["C", 0.8333, 0.6667, 0.1711], ["C", 0.8333, 0.1667, 0.1711], ["Si", 1.0, 0.5, 0.2107], ["Si", 0.1667, 0.8333, 0.2107], ["Si", 0.0, 0.0, 0.2107], ["Si", 0.1667, 0.3333, 0.2107], ["Si", 0.3333, 0.6667, 0.2107], ["Si", 0.3333, 0.1667, 0.2107], ["Si", 0.5, 0.5, 0.2107], ["Si", 0.6667, 0.8333, 0.2107], ["Si", 0.5, 1.0, 0.2107], ["Si", 0.6667, 0.3333, 0.2107], ["Si", 0.8333, 0.6667, 0.2107], ["Si", 0.8333, 0.1667, 0.2107], ["C", 0.1667, 0.6667, 0.2239], ["C", 0.3333, 0.0, 0.2239], ["C", 0.1667, 0.1667, 0.2239], ["C", 0.3333, 0.5, 0.2239], ["C", 0.5, 0.8333, 0.2239], ["C", 0.5, 0.3333, 0.2239], ["C", 0.6667, 0.6667, 0.2239], ["C", 0.8333, 0.0, 0.2239], ["C", 0.6667, 0.1667, 0.2239], ["C", 0.8333, 0.5, 0.2239], ["C", 0.0, 0.8333, 0.2239], ["C", 0.0, 0.3333, 0.2239], ["H", 0.1667, 0.6667, 0.2463], ["H", 0.3333, 0.0, 0.2463], ["H", 0.1667, 0.1667, 0.2463], ["H", 0.3333, 0.5, 0.2463], ["H", 0.5, 0.8333, 0.2463], ["H", 0.5, 0.3333, 0.2463], ["H", 0.6667, 0.6667, 0.2463], ["H", 0.8333, 0.0, 0.2463], ["H", 0.6667, 0.1667, 0.2463], ["H", 0.8333, 0.5, 0.2463], ["H", 0.0, 0.8333, 0.2463], ["H", 0.0, 0.3333, 0.2463], ["B", 0.6649, 0.8703, 0.7098], ["O", 0.5631, 0.4398, 0.746], ["B", 0.9329, 0.2718, 0.8813], ["O", 0.8694, 0.7726, 0.8518], ["O", 0.7633, 0.9141, 0.7322], ["O", 0.1979, 0.3269, 0.702], ["B", 0.1199, 0.1473, 0.7894], ["B", 0.6985, 0.5571, 0.7442], ["O", 0.7715, 0.1424, 0.734], ["O", 0.665, 0.3864, 0.9645], ["O", 0.8393, 0.1725, 0.9628], ["O", 0.0765, 0.6926, 0.6485], ["O", 0.1963, 0.4459, 0.9153], ["O", 0.2085, 0.7238, 0.8826], ["O", 0.6354, 0.4458, 0.8158], ["B", 0.0723, 0.4812, 0.7696], ["O", 0.3927, 0.4307, 0.8221], ["O", 0.0987, 0.2364, 0.8022], ["B", 0.0802, 0.4178, 0.6197], ["O", 0.3282, 0.9135, 0.7173], ["O", 0.3604, 0.9778, 0.8786], ["B", 0.2925, 0.4093, 0.6822], ["O", 0.0328, 0.102, 0.6546], ["O", 0.3508, 0.7073, 0.6079], ["O", 0.3209, 0.957, 0.9259], ["O", 0.124, 0.7203, 0.7375], ["O", 0.9009, 0.1782, 0.684], ["B", 0.3941, 0.2563, 0.6699], ["Y", 0.7124, 0.992, 0.9267], ["B", 0.6708, 0.1022, 0.7123], ["O", 0.2988, 0.2953, 0.9258], ["B", 0.8829, 0.7992, 0.8232], ["O", 0.4357, 0.509, 0.9012], ["O", 0.6201, 0.3053, 0.6084], ["Y", 0.9908, 0.3691, 0.9329], ["B", 0.1635, 0.5148, 0.6678], ["O", 0.687, 0.5589, 0.9287], ["O", 0.815, 0.133, 0.6068], ["B", 0.7612, 0.0031, 0.6204], ["O", 0.5643, 0.045, 0.9098], ["O", 0.0185, 0.7357, 0.694], ["O", 0.3568, 0.1818, 0.6073], ["B", 0.2235, 0.8564, 0.8772], ["B", 0.3241, 0.5964, 0.7475], ["O", 0.7415, 0.6529, 0.7222], ["O", 0.6817, 0.8661, 0.6071], ["O", 0.2986, 0.5974, 0.8569], ["O", 0.1801, 0.4877, 0.7508], ["O", 0.0957, 0.5636, 0.6867], ["O", 0.8213, 0.6811, 0.6093], ["O", 0.0117, 0.5118, 0.9663], ["O", 0.6084, 0.9567, 0.7027], ["O", 0.9381, 0.4847, 0.8425], ["B", 0.7265, 0.6971, 0.9208], ["O", 0.147, 0.3515, 0.607], ["O", 0.298, 0.538, 0.6738], ["O", 0.7805, 0.9959, 0.6482], ["O", 0.6618, 0.8478, 0.9651], ["B", 0.4319, 0.4337, 0.7499], ["O", 0.8863, 0.1758, 0.9039], ["O", 0.8627, 0.7053, 0.9688], ["B", 0.0626, 0.7848, 0.7208], ["O", 0.0102, 0.4786, 0.6063], ["B", 0.9265, 0.5031, 0.8696], ["B", 0.3085, 0.6798, 0.8779], ["Y", 0.6491, 0.6628, 0.636], ["O", 0.6295, 0.1871, 0.7012], ["O", 0.3155, 0.3064, 0.7543], ["B", 0.0423, 0.0118, 0.6353], ["O", 0.3916, 0.8511, 0.6493], ["Y", 0.19, 0.1341, 0.7271], ["O", 0.1749, 0.31, 0.9661], ["O", 0.3287, 0.1533, 0.6894], ["O", 0.0043, 0.2717, 0.8592], ["O", 0.0036, 0.0114, 0.6079], ["O", 0.4795, 0.2328, 0.6502], ["O", 0.3153, 0.1856, 0.9672], ["O", 0.9366, 0.4141, 0.7591], ["O", 0.434, 0.5668, 0.7481], ["O", 0.0781, 0.4229, 0.648], ["O", 0.8273, 0.868, 0.8088], ["B", 0.908, 0.1021, 0.6631], ["O", 0.0818, 0.917, 0.6454], ["B", 0.8422, 0.0631, 0.7363], ["Y", 0.4382, 0.0194, 0.6801], ["O", 0.4269, 0.7315, 0.8967], ["B", 0.6266, 0.482, 0.9525], ["B", 0.2615, 0.2611, 0.9525], ["O", 0.1254, 0.0454, 0.7766], ["B", 0.0585, 0.6646, 0.6764], ["O", 0.642, 0.7408, 0.9068], ["B", 0.5137, 0.439, 0.8187], ["B", 0.4043, 0.8414, 0.6221], ["B", 0.3289, 0.934, 0.9528], ["B", 0.4948, 0.6542, 0.9001], ["O", 0.1013, 0.5293, 0.796], ["O", 0.7058, 0.5976, 0.6734], ["O", 0.3905, 0.3824, 0.6683], ["O", 0.9167, 0.3972, 0.8892], ["B", 0.0978, 0.8099, 0.6331], ["O", 0.5236, 0.5045, 0.9663], ["O", 0.7973, 0.5955, 0.7645], ["Y", 0.1629, 0.4248, 0.8304], ["O", 0.357, 0.7352, 0.742], ["O", 0.9566, 0.7433, 0.8077], ["Y", 0.9969, 0.3407, 0.7188], ["Y", 0.9048, 0.8353, 0.7696], ["B", 0.2722, 0.7914, 0.7324], ["B", 0.3027, 0.417, 0.9132], ["O", 0.1561, 0.8278, 0.6071], ["O", 0.1037, 0.8645, 0.8703], ["B", 0.4871, 0.2447, 0.6213], ["O", 0.4623, 0.9823, 0.9662], ["O", 0.0437, 0.8925, 0.7302], ["B", 0.696, 0.6625, 0.6961], ["O", 0.8576, 0.82, 0.9278], ["O", 0.9187, 0.619, 0.8808], ["O", 0.5002, 0.5069, 0.6078], ["O", 0.1993, 0.8559, 0.9674], ["O", 0.6392, 0.7575, 0.693], ["B", 0.9074, 0.8325, 0.9545], ["Y", 0.8693, 0.5126, 0.8011], ["B", 0.4257, 0.999, 0.9043], ["O", 0.9875, 0.9678, 0.9665], ["O", 0.9845, 0.138, 0.7403], ["O", 0.4811, 0.9722, 0.6067], ["B", 0.9645, 0.7496, 0.8671]]}, "structure_after_r2scan": {"lattice_angstrom": [[9.228, 5.328, 0.0], [-9.228, 5.328, 0.0], [0.0, 0.0, 47.792]], "sites_fractional": [["Si", 0.9998, 0.495, 0.573], ["Si", 0.1624, 0.8311, 0.573], ["Si", 0.002, 0.0003, 0.5731], ["Si", 0.1637, 0.3351, 0.5726], ["Si", 0.3353, 0.6711, 0.573], ["Si", 0.3368, 0.1692, 0.5728], ["Si", 0.4988, 0.5014, 0.5742], ["Si", 0.6684, 0.8363, 0.5717], ["Si", 0.4947, 0.9933, 0.5728], ["Si", 0.6585, 0.3285, 0.5741], ["Si", 0.8314, 0.6682, 0.5752], ["Si", 0.8287, 0.1599, 0.5725], ["C", 0.1651, 0.6655, 0.5603], ["C", 0.3307, 0.9985, 0.5603], ["C", 0.1684, 0.1686, 0.5611], ["C", 0.3321, 0.5016, 0.5607], ["C", 0.5013, 0.8332, 0.559], ["C", 0.4994, 0.3356, 0.5596], ["C", 0.6659, 0.6677, 0.5605], ["C", 0.8358, 0.9993, 0.5592], ["C", 0.6628, 0.1637, 0.561], ["C", 0.8309, 0.4977, 0.5626], ["C", 0.9981, 0.8325, 0.5603], ["C", 0.9945, 0.3277, 0.5593], ["Si", 0.1664, 0.6663, 0.5208], ["Si", 0.3328, 0.9996, 0.5208], ["Si", 0.1672, 0.1671, 0.521], ["Si", 0.3334, 0.5006, 0.5211], ["Si", 0.5002, 0.833, 0.5202], ["Si", 0.5001, 0.3341, 0.5207], ["Si", 0.6665, 0.6668, 0.521], ["Si", 0.8341, 0.9997, 0.5203], ["Si", 0.6658, 0.1662, 0.521], ["Si", 0.8325, 0.4995, 0.5217], ["Si", 0.9992, 0.8329, 0.5209], ["Si", 0.9986, 0.3319, 0.5204], ["C", 0.1667, 0.5, 0.5077], ["C", 0.3333, 0.8333, 0.5077], ["C", 0.1667, 1.0, 0.5077], ["C", 0.3333, 0.3333, 0.5077], ["C", 0.5, 0.6667, 0.5077], ["C", 0.5, 0.1667, 0.5077], ["C", 0.6667, 0.5, 0.5077], ["C", 0.8333, 0.8333, 0.5077], ["C", 0.6667, 1.0, 0.5077], ["C", 0.8333, 0.3333, 0.5077], ["C", 0.0, 0.6667, 0.5077], ["C", 0.0, 0.1667, 0.5077], ["Si", 0.1667, 0.5, 0.468], ["Si", 0.3333, 0.8333, 0.468], ["Si", 0.1667, 1.0, 0.468], ["Si", 0.3333, 0.3333, 0.468], ["Si", 0.5, 0.6667, 0.468], ["Si", 0.5, 0.1667, 0.468], ["Si", 0.6667, 0.5, 0.468], ["Si", 0.8333, 0.8333, 0.468], ["Si", 0.6667, 1.0, 0.468], ["Si", 0.8333, 0.3333, 0.468], ["Si", 0.0, 0.6667, 0.468], ["Si", 0.0, 0.1667, 0.468], ["C", 0.1667, 0.6667, 0.4548], ["C", 0.3333, 0.0, 0.4548], ["C", 0.1667, 0.1667, 0.4548], ["C", 0.3333, 0.5, 0.4548], ["C", 0.5, 0.8333, 0.4548], ["C", 0.5, 0.3333, 0.4548], ["C", 0.6667, 0.6667, 0.4548], ["C", 0.8333, 0.0, 0.4548], ["C", 0.6667, 0.1667, 0.4548], ["C", 0.8333, 0.5, 0.4548], ["C", 0.0, 0.8333, 0.4548], ["C", 0.0, 0.3333, 0.4548], ["Si", 0.1667, 0.6667, 0.4153], ["Si", 0.3333, 0.0, 0.4153], ["Si", 0.1667, 0.1667, 0.4153], ["Si", 0.3333, 0.5, 0.4153], ["Si", 0.5, 0.8333, 0.4153], ["Si", 0.5, 0.3333, 0.4153], ["Si", 0.6667, 0.6667, 0.4153], ["Si", 0.8333, 0.0, 0.4153], ["Si", 0.6667, 0.1667, 0.4153], ["Si", 0.8333, 0.5, 0.4153], ["Si", 0.0, 0.8333, 0.4153], ["Si", 0.0, 0.3333, 0.4153], ["C", 1.0, 0.5, 0.4023], ["C", 0.1667, 0.8333, 0.4023], ["C", 0.0, 0.0, 0.4023], ["C", 0.1667, 0.3333, 0.4023], ["C", 0.3333, 0.6667, 0.4023], ["C", 0.3333, 0.1667, 0.4023], ["C", 0.5, 0.5, 0.4023], ["C", 0.6667, 0.8333, 0.4023], ["C", 0.5, 1.0, 0.4023], ["C", 0.6667, 0.3333, 0.4023], ["C", 0.8333, 0.6667, 0.4023], ["C", 0.8333, 0.1667, 0.4023], ["Si", 1.0, 0.5, 0.3627], ["Si", 0.1667, 0.8333, 0.3627], ["Si", 0.0, 0.0, 0.3627], ["Si", 0.1667, 0.3333, 0.3627], ["Si", 0.3333, 0.6667, 0.3627], ["Si", 0.3333, 0.1667, 0.3627], ["Si", 0.5, 0.5, 0.3627], ["Si", 0.6667, 0.8333, 0.3627], ["Si", 0.5, 1.0, 0.3627], ["Si", 0.6667, 0.3333, 0.3627], ["Si", 0.8333, 0.6667, 0.3627], ["Si", 0.8333, 0.1667, 0.3627], ["C", 0.1667, 0.6667, 0.3495], ["C", 0.3333, 0.0, 0.3495], ["C", 0.1667, 0.1667, 0.3495], ["C", 0.3333, 0.5, 0.3495], ["C", 0.5, 0.8333, 0.3495], ["C", 0.5, 0.3333, 0.3495], ["C", 0.6667, 0.6667, 0.3495], ["C", 0.8333, 0.0, 0.3495], ["C", 0.6667, 0.1667, 0.3495], ["C", 0.8333, 0.5, 0.3495], ["C", 0.0, 0.8333, 0.3495], ["C", 0.0, 0.3333, 0.3495], ["H", 0.1667, 0.6667, 0.3271], ["H", 0.3333, 0.0, 0.3271], ["H", 0.1667, 0.1667, 0.3271], ["H", 0.3333, 0.5, 0.3271], ["H", 0.5, 0.8333, 0.3271], ["H", 0.5, 0.3333, 0.3271], ["H", 0.6667, 0.6667, 0.3271], ["H", 0.8333, 0.0, 0.3271], ["H", 0.6667, 0.1667, 0.3271], ["H", 0.8333, 0.5, 0.3271], ["H", 0.0, 0.8333, 0.3271], ["H", 0.0, 0.3333, 0.3271], ["Si", 0.0011, 0.4986, 0.9987], ["Si", 0.1729, 0.8381, 0.0008], ["Si", 0.9968, 0.9935, 0.0006], ["Si", 0.164, 0.326, 0.0001], ["Si", 0.3339, 0.6671, 0.0067], ["Si", 0.3297, 0.1688, 0.001], ["Si", 0.508, 0.5019, 0.0], ["Si", 0.6676, 0.8339, 0.9987], ["Si", 0.4944, 0.0, 0.9997], ["Si", 0.6661, 0.3403, 0.9983], ["Si", 0.8409, 0.6714, 0.0023], ["Si", 0.8342, 0.1651, 0.9968], ["C", 0.167, 0.667, 0.0133], ["C", 0.3345, 0.0049, 0.0141], ["C", 0.1621, 0.1625, 0.014], ["C", 0.3351, 0.4985, 0.0115], ["C", 0.5007, 0.835, 0.0131], ["C", 0.4992, 0.3334, 0.0135], ["C", 0.6696, 0.6687, 0.0134], ["C", 0.8328, 0.0, 0.0127], ["C", 0.6664, 0.1688, 0.0101], ["C", 0.8352, 0.5004, 0.0129], ["C", 0.0065, 0.8349, 0.0148], ["C", 0.0005, 0.3317, 0.0122], ["Si", 0.166, 0.6666, 0.0533], ["Si", 0.3335, 0.0017, 0.053], ["Si", 0.1646, 0.1649, 0.053], ["Si", 0.3336, 0.4992, 0.053], ["Si", 0.5007, 0.8342, 0.0532], ["Si", 0.5006, 0.3332, 0.0526], ["Si", 0.6675, 0.6671, 0.0526], ["Si", 0.8336, 0.0003, 0.0521], ["Si", 0.6666, 0.1676, 0.0513], ["Si", 0.8332, 0.4992, 0.0523], ["Si", 0.0016, 0.8343, 0.0533], ["Si", 0.9992, 0.3318, 0.0519], ["C", 0.1667, 0.5, 0.0657], ["C", 0.3333, 0.8333, 0.0657], ["C", 0.1667, 1.0, 0.0657], ["C", 0.3333, 0.3333, 0.0657], ["C", 0.5, 0.6667, 0.0657], ["C", 0.5, 0.1667, 0.0657], ["C", 0.6667, 0.5, 0.0657], ["C", 0.8333, 0.8333, 0.0657], ["C", 0.6667, 1.0, 0.0657], ["C", 0.8333, 0.3333, 0.0657], ["C", 0.0, 0.6667, 0.0657], ["C", 0.0, 0.1667, 0.0657], ["Si", 0.1667, 0.5, 0.1054], ["Si", 0.3333, 0.8333, 0.1054], ["Si", 0.1667, 1.0, 0.1054], ["Si", 0.3333, 0.3333, 0.1054], ["Si", 0.5, 0.6667, 0.1054], ["Si", 0.5, 0.1667, 0.1054], ["Si", 0.6667, 0.5, 0.1054], ["Si", 0.8333, 0.8333, 0.1054], ["Si", 0.6667, 1.0, 0.1054], ["Si", 0.8333, 0.3333, 0.1054], ["Si", 0.0, 0.6667, 0.1054], ["Si", 0.0, 0.1667, 0.1054], ["C", 0.1667, 0.6667, 0.1186], ["C", 0.3333, 0.0, 0.1186], ["C", 0.1667, 0.1667, 0.1186], ["C", 0.3333, 0.5, 0.1186], ["C", 0.5, 0.8333, 0.1186], ["C", 0.5, 0.3333, 0.1186], ["C", 0.6667, 0.6667, 0.1186], ["C", 0.8333, 0.0, 0.1186], ["C", 0.6667, 0.1667, 0.1186], ["C", 0.8333, 0.5, 0.1186], ["C", 0.0, 0.8333, 0.1186], ["C", 0.0, 0.3333, 0.1186], ["Si", 0.1667, 0.6667, 0.1581], ["Si", 0.3333, 0.0, 0.1581], ["Si", 0.1667, 0.1667, 0.1581], ["Si", 0.3333, 0.5, 0.1581], ["Si", 0.5, 0.8333, 0.1581], ["Si", 0.5, 0.3333, 0.1581], ["Si", 0.6667, 0.6667, 0.1581], ["Si", 0.8333, 0.0, 0.1581], ["Si", 0.6667, 0.1667, 0.1581], ["Si", 0.8333, 0.5, 0.1581], ["Si", 0.0, 0.8333, 0.1581], ["Si", 0.0, 0.3333, 0.1581], ["C", 1.0, 0.5, 0.1711], ["C", 0.1667, 0.8333, 0.1711], ["C", 0.0, 0.0, 0.1711], ["C", 0.1667, 0.3333, 0.1711], ["C", 0.3333, 0.6667, 0.1711], ["C", 0.3333, 0.1667, 0.1711], ["C", 0.5, 0.5, 0.1711], ["C", 0.6667, 0.8333, 0.1711], ["C", 0.5, 1.0, 0.1711], ["C", 0.6667, 0.3333, 0.1711], ["C", 0.8333, 0.6667, 0.1711], ["C", 0.8333, 0.1667, 0.1711], ["Si", 1.0, 0.5, 0.2107], ["Si", 0.1667, 0.8333, 0.2107], ["Si", 0.0, 0.0, 0.2107], ["Si", 0.1667, 0.3333, 0.2107], ["Si", 0.3333, 0.6667, 0.2107], ["Si", 0.3333, 0.1667, 0.2107], ["Si", 0.5, 0.5, 0.2107], ["Si", 0.6667, 0.8333, 0.2107], ["Si", 0.5, 1.0, 0.2107], ["Si", 0.6667, 0.3333, 0.2107], ["Si", 0.8333, 0.6667, 0.2107], ["Si", 0.8333, 0.1667, 0.2107], ["C", 0.1667, 0.6667, 0.2239], ["C", 0.3333, 0.0, 0.2239], ["C", 0.1667, 0.1667, 0.2239], ["C", 0.3333, 0.5, 0.2239], ["C", 0.5, 0.8333, 0.2239], ["C", 0.5, 0.3333, 0.2239], ["C", 0.6667, 0.6667, 0.2239], ["C", 0.8333, 0.0, 0.2239], ["C", 0.6667, 0.1667, 0.2239], ["C", 0.8333, 0.5, 0.2239], ["C", 0.0, 0.8333, 0.2239], ["C", 0.0, 0.3333, 0.2239], ["H", 0.1667, 0.6667, 0.2463], ["H", 0.3333, 0.0, 0.2463], ["H", 0.1667, 0.1667, 0.2463], ["H", 0.3333, 0.5, 0.2463], ["H", 0.5, 0.8333, 0.2463], ["H", 0.5, 0.3333, 0.2463], ["H", 0.6667, 0.6667, 0.2463], ["H", 0.8333, 0.0, 0.2463], ["H", 0.6667, 0.1667, 0.2463], ["H", 0.8333, 0.5, 0.2463], ["H", 0.0, 0.8333, 0.2463], ["H", 0.0, 0.3333, 0.2463], ["B", 0.6548, 0.8178, 0.7105], ["O", 0.5717, 0.44, 0.7575], ["B", 0.9419, 0.2321, 0.8815], ["O", 0.8773, 0.7441, 0.8573], ["O", 0.748, 0.8525, 0.7332], ["O", 0.1891, 0.2492, 0.7074], ["B", 0.212, 0.1977, 0.7803], ["B", 0.7052, 0.5513, 0.7482], ["O", 0.7691, 0.0862, 0.7367], ["O", 0.6638, 0.3772, 0.9645], ["O", 0.8412, 0.1652, 0.963], ["O", 0.0737, 0.6901, 0.6479], ["O", 0.205, 0.446, 0.9148], ["O", 0.2254, 0.6882, 0.8646], ["O", 0.6707, 0.4065, 0.8168], ["B", 0.0741, 0.4614, 0.7681], ["O", 0.4173, 0.3676, 0.8164], ["O", 0.134, 0.243, 0.7936], ["B", 0.0865, 0.4161, 0.6198], ["O", 0.3167, 0.8993, 0.7199], ["O", 0.3741, 0.935, 0.8776], ["B", 0.2659, 0.3453, 0.6873], ["O", 0.0381, 0.1048, 0.6534], ["O", 0.3509, 0.7002, 0.607], ["O", 0.3201, 0.8946, 0.9246], ["O", 0.1153, 0.6881, 0.7369], ["O", 0.9043, 0.1658, 0.6852], ["B", 0.3946, 0.2295, 0.67], ["Y", 0.7304, 0.9745, 0.9272], ["B", 0.6689, 0.0544, 0.7153], ["O", 0.2905, 0.2811, 0.9253], ["B", 0.8953, 0.783, 0.8292], ["O", 0.4398, 0.4913, 0.9009], ["O", 0.6216, 0.302, 0.6081], ["Y", 0.9971, 0.3576, 0.9326], ["B", 0.1528, 0.4889, 0.6715], ["O", 0.6908, 0.5486, 0.9286], ["O", 0.8136, 0.1284, 0.6069], ["B", 0.7628, 0.9985, 0.6203], ["O", 0.5701, 0.0063, 0.9104], ["O", 0.0087, 0.7198, 0.6942], ["O", 0.3582, 0.1783, 0.6072], ["B", 0.2395, 0.818, 0.8719], ["B", 0.3211, 0.5777, 0.7473], ["O", 0.7196, 0.5778, 0.7201], ["O", 0.683, 0.8622, 0.6071], ["O", 0.3053, 0.5275, 0.8506], ["O", 0.1788, 0.4667, 0.7486], ["O", 0.1014, 0.5657, 0.6857], ["O", 0.8284, 0.6809, 0.6087], ["O", 0.0131, 0.5025, 0.9657], ["O", 0.6057, 0.9121, 0.7036], ["O", 0.9524, 0.4428, 0.8399], ["B", 0.7258, 0.6848, 0.9204], ["O", 0.1497, 0.3477, 0.6065], ["O", 0.2506, 0.4676, 0.6859], ["O", 0.785, 0.9909, 0.6481], ["O", 0.6613, 0.8354, 0.9656], ["B", 0.4381, 0.4255, 0.7572], ["O", 0.9094, 0.1535, 0.9064], ["O", 0.8626, 0.6984, 0.9687], ["B", 0.0472, 0.751, 0.722], ["O", 0.015, 0.4765, 0.6067], ["B", 0.9389, 0.4624, 0.8672], ["B", 0.3215, 0.6367, 0.8659], ["Y", 0.6595, 0.6573, 0.636], ["O", 0.6298, 0.1443, 0.7057], ["O", 0.3211, 0.2872, 0.7595], ["B", 0.0446, 0.0118, 0.6344], ["O", 0.4045, 0.8359, 0.6492], ["Y", 0.2154, 0.0784, 0.7295], ["O", 0.1753, 0.307, 0.9658], ["O", 0.3468, 0.128, 0.6901], ["O", 0.995, 0.2132, 0.8585], ["O", 0.0044, 0.0096, 0.6072], ["O", 0.4818, 0.2162, 0.6497], ["O", 0.3127, 0.1789, 0.967], ["O", 0.9354, 0.3823, 0.7593], ["O", 0.4308, 0.5491, 0.7512], ["O", 0.0907, 0.4182, 0.6479], ["O", 0.8436, 0.8569, 0.8156], ["B", 0.9117, 0.0958, 0.6631], ["O", 0.0793, 0.9142, 0.645], ["B", 0.8304, 0.9982, 0.7392], ["Y", 0.4467, 0.992, 0.6819], ["O", 0.4375, 0.7059, 0.8848], ["B", 0.6273, 0.4736, 0.9524], ["B", 0.2587, 0.2536, 0.9522], ["O", 0.181, 0.0564, 0.7765], ["B", 0.0556, 0.6566, 0.6757], ["O", 0.6412, 0.7254, 0.9059], ["B", 0.5422, 0.3867, 0.8169], ["B", 0.4085, 0.832, 0.6216], ["B", 0.3274, 0.9088, 0.9522], ["B", 0.4992, 0.6348, 0.8959], ["O", 0.1121, 0.5222, 0.7934], ["O", 0.7032, 0.5617, 0.6705], ["O", 0.3653, 0.3408, 0.6693], ["O", 0.9261, 0.3585, 0.8872], ["B", 0.096, 0.807, 0.6326], ["O", 0.5257, 0.4992, 0.9659], ["O", 0.8175, 0.6181, 0.7659], ["Y", 0.1285, 0.3718, 0.8274], ["O", 0.3534, 0.7154, 0.7408], ["O", 0.9768, 0.7357, 0.8131], ["Y", 0.9986, 0.2768, 0.7243], ["Y", 0.9553, 0.8624, 0.7779], ["B", 0.2632, 0.7683, 0.7328], ["B", 0.305, 0.4075, 0.9125], ["O", 0.1582, 0.8278, 0.6069], ["O", 0.1167, 0.8286, 0.8722], ["B", 0.4887, 0.2364, 0.6211], ["O", 0.4602, 0.9756, 0.9662], ["O", 0.0339, 0.8583, 0.7333], ["B", 0.6864, 0.6099, 0.695], ["O", 0.8551, 0.8111, 0.9277], ["O", 0.9357, 0.5785, 0.8789], ["O", 0.5054, 0.5087, 0.6078], ["O", 0.1975, 0.8477, 0.967], ["O", 0.6285, 0.7071, 0.6931], ["B", 0.9053, 0.8248, 0.9546], ["Y", 0.8897, 0.5084, 0.7998], ["B", 0.4307, 0.95, 0.9038], ["O", 0.983, 0.9613, 0.9663], ["O", 0.9714, 0.0662, 0.7451], ["O", 0.4784, 0.9649, 0.6068], ["B", 0.9779, 0.7152, 0.8689]]}, "definitions": "The barrier for holes is the channel's valence edge less the insulator's, and that for electrons is the insulator's conduction edge less the channel's. By our own rule, the glass's valence edge passes over one filled level for every 20 anions, which in oxides usually puts it 0.2 to 0.7 eV under the highest, and with nitrogen can put it further. Its conduction edge passes over up to as many empty levels that are spread over fewer than ten atoms.", "run_times": ["r²SCAN and HSE06 on the channel's crystal (8 atoms): 8 s on 16 vCPUs (Intel Xeon).", "melt, quench and vibrations of the glass with PET-MAD, 6 runs (125 atoms): 1,165 to 4,901 s each on 4 vCPUs (AMD EPYC, Intel Xeon).", "r²SCAN relaxation of the glass in the DFT code, 6 runs (125 atoms): 415 to 744 s each on 16 vCPUs (AMD EPYC, Intel Xeon).", "levels of the glass in the DFT code, once with HSE06 and twice with dielectric-dependent PBE0, 6 runs (125 atoms): 225 to 675 s each on 16 vCPUs (AMD EPYC, Intel Xeon).", "melt and quench of the insulator on the channel with PET-MAD, 10 runs (295 atoms): 1,354 to 3,001 s each on 16 vCPUs (AMD EPYC, Intel Xeon).", "r²SCAN relaxation of the stack in the DFT code, 10 runs (391 atoms): 212 to 540 s each on 16 vCPUs (Intel Xeon)."]}